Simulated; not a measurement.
{"formula": "Rb2SnO2", "space_group": "P2_12_12_1", "property": "orbital make-up of the electronic states", "method": {"name": "r²SCAN, with Löwdin's projections of the states", "program": "our DFT code", "known_error": "In our tests on 61 crystals, our DFT code and VASP agreed within 0.05 eV on a centre and 1 point on a share nine times in ten, but another choice of orbitals often changes a share by 10 to 60% of itself, and typically moves a centre by 0.1 eV, or by 0.3 for an early metal's d and 0.7 for a metal's p."}, "notes": ["Our DFT code projects the states on free atoms' orbitals, made orthogonal by Löwdin's method, and our own script averages over energy, so counts and shares are approximate.", "A shell's centre is the mean energy of the middle 80% of its filled states, over all its element's atoms, and its marks are the means around their 10% and 90% points. Its count includes its share of the bonds, so a formally empty shell has one too.", "What a shell has below the lowest energy that is counted, as in the 2s bands of N, O and F, is left out, so its count can be short.", "Energies are from the valence-band top, and states are counted down to −12 eV, or −17 for Rb 4p and Sn 5s. A shell may have gaps between its marks, so its centre is a mean and needn't be a level. Weight in a distant band can pull a mark far out, and the centre too.", "The shares of the highest filled and the lowest empty state are means over any states that are degenerate with them. Those within 0.3 eV can differ, since a flatter band nearby can outweigh that state.", "These states are calculated without spin–orbit coupling, which would split Rb 4p and Sn 5p.", "The remaining notes are on the crystal's structure and ground state.", "The gap in r²SCAN is typically 20 to 30% too narrow, by our tests."], "caution": "Some of these results are doubtful; see the notes after them.", "values": {"filled_shells": {"Rb 4p": {"electrons_per_atom": 6.0, "centre_eV": -11.05, "lower_mark_eV": -11.5, "upper_mark_eV": -10.7}, "Sn 5s": {"electrons_per_atom": 1.3, "centre_eV": -4.91, "lower_mark_eV": -7.1, "upper_mark_eV": -0.5}, "Sn 5p": {"electrons_per_atom": 1.5, "centre_eV": -2.39, "lower_mark_eV": -4.7, "upper_mark_eV": -0.4}, "O 2p": {"electrons_per_atom": 5.2, "centre_eV": -2.21, "lower_mark_eV": -4.9, "upper_mark_eV": -0.9}}, "shares_within_0.3_eV_of_the_valence_band_top_percent": {"O 2p": 50, "Sn 5p": 24, "Sn 5s": 15, "the rest": 11}, "shares_within_0.3_eV_of_the_conduction_band_bottom_percent": {"Sn 5p": 32, "O 2p": 10, "Sn 5s": 3, "the rest": 55}, "shares_of_the_highest_filled_state_percent": {"O 2p": 48, "Sn 5p": 26, "Sn 5s": 16, "the rest": 9}, "shares_of_the_lowest_empty_state_percent": {"Sn 5p": 31, "O 2p": 9, "the rest": 60}}, "structure": {"cell": {"a": 5.776, "b": 7.503, "c": 11.277}, "sites": [["Rb", "4a", -0.0092, 0.107, 0.417], ["Rb", "4a", -0.0055, 0.6443, 0.7615], ["Sn", "4a", -0.0056, 0.6105, 0.4421], ["O", "4a", -0.0171, 0.4169, 0.564], ["O", "4a", 0.1527, 0.8028, 0.5475]], "relaxed_in": "r²SCAN", "starting_structure": "a measured one from the Crystallography Open Database"}, "ground_state": {"method": "r²SCAN", "program": "our DFT code", "energy_above_hull_meV_per_atom": 0, "magnetic_order": "none"}, "notes_on_the_results": {"notes": ["The highest energy at which Rb 4p holds most of the states is −10.60 eV, and the next band begins 3.45 eV above that.", "The rest of the states lies in shells that aren't named, such as most elements' outer s, or in no orbital, as between the atoms. At the conduction-band bottom it is so large that the named shells are a poor description. Most metals' empty p shells aren't projected on, so their neighbours' counts and shares take in part of that weight."]}, "run_times": {"this_property": ["Our DFT code, r²SCAN single point with density of states (20 atoms, 60 k-points, 400-point k-mesh for the density of states): 81 s on 16 vCPUs (AMD EPYC)."]}}